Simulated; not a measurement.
{"formula": "LaPdSbO6", "space_group": "P312", "property": "point defect", "of": {"defect": "Mg on La's site"}, "method": {"name": "HSE06 supercell at one k-point, with the atoms held where r²SCAN left them after a search in PBEsol, and corrected for its size", "program": "VASP 6.6.1, with our DFT code for the band gap and the permittivities, and pydefect 0.10.1 for the correction", "known_error": "Only two deep acceptors' levels were checked, which were 0.06 and 0.13 eV deeper than measured; it binds localised holes less deeply than our study in r²SCAN, by up to 2 eV in the widest gaps."}, "notes": ["Charges from +1 to −1 were calculated, in a supercell of 72 atoms whose images lie 10.5 Å apart. There, at one mean-value k-point, away from Γ, VASP relaxed twelve defect structures with PBEsol, and then, with r²SCAN, the best at each charge that the defect held. A relaxation stops, often at its first step in the second functional, once it is predicted to gain under 4 meV more in the first or 8 meV in the second, and that gain is counted. One that runs out of steps may have up to 50 meV left. The size correction (after Kumagai and Oba) uses a static permittivity of 12.9 to 15.3 by axis.", "This Mg has no valence electron left to give once the defect's charge is −1, so at +1 the further holes are on the host's atoms. Only the nearest neighbours are listed, so longer bonds may be left out.", "The remaining notes are on the crystal's structure and ground state.", "In our tests on compounds of Rh, Ir, Pd, Pt or Au with oxygen or a halogen, the gap in r²SCAN was typically 30 to 50% narrower than HSE06's, which may itself be too wide."], "caution": "Some of these results are doubtful; see the notes after them.", "values": {"host_band_gap_eV": 3.55, "stable_charges": [1, 0, -1], "further_charges_may_be_stable": true, "transition_levels": [{"charges": "+1/0", "above_valence_band_eV": 0.24, "below_conduction_band_eV": 3.31}, {"charges": "0/-1", "above_valence_band_eV": 0.81, "below_conduction_band_eV": 2.74}]}, "structure": {"cell": {"a": 5.232, "c": 5.237}, "sites": [["La", "1a", 0, 0, 0], ["Pd", "1d", "1/3", "2/3", 0.5], ["Sb", "1f", "2/3", "1/3", 0.5], ["O", "6l", 0.3673, 0.0014, 0.7107]], "relaxed_in": "r²SCAN", "starting_structure": "a calculated one, made by putting other elements into a structure from the Materials Project or the Crystallography Open Database and relaxing it with the learned potential PET-OMat"}, "ground_state": {"method": "r²SCAN", "program": "our DFT code", "energy_above_hull_meV_per_atom": 0, "magnetic_order": "none"}, "notes_on_the_results": {"notes": ["VASP then ran HSE06 on three of the defect's structures and on the perfect cell, with the atoms held. Those are the states that were stable in r²SCAN or might become so, and the hybrid hasn't tested any other charge. The valence-band top is the perfect cell's highest level, moved by r²SCAN's step from its k-point to the true top, and the gap of 3.6 eV is HSE06's by our DFT code. These values leave out spin–orbit coupling, which narrows the ground state's gap by 0.05 eV.", "As the Fermi level rises through the gap, the defect's charge goes from +1 to 0, then −1. (+1/0) lies 0.24 eV above the valence-band top and 3.31 eV below the conduction-band bottom. (0/−1) lies 0.81 eV above the valence-band top and 2.74 eV below the conduction-band bottom.", "Counting from the valence-band top, the study from r²SCAN's energies, in the same gap, has (0/−1) at 0.85 eV. That study's energy at a charge of 0 isn't plain r²SCAN's, whose self-interaction tends to spread a carrier. The trapped hole's energy is taken from its orbital, as calculated in the same structure without that carrier.", "At a charge of −1, it has 6 O at 2.30 to 2.42 Å, where La had 6 O at 2.44 Å. At a charge of 0, with one unpaired electron and 64% of the atoms' spin on one O, it has 5 O at 2.08 to 2.48 Å, where La had 6 O at 2.44 Å (of which 1 O is now 2.72 Å away), and lies 0.3 Å off the site. At a charge of +1, it has 5 O at 2.03 to 2.59 Å, where La had 6 O at 2.44 Å (of which 1 O is now 2.69 Å away), and lies 0.5 Å off the site, and one O atom has moved 1.2 Å off its site, and two O have formed a bond of 1.47 Å.", "At a charge of +1, HSE06 leaves a force of 1.5 eV/Å, net of any in the perfect cell, on an atom, so that state might gain up to some tenths of an eV by relaxing. With self-interaction taken out, the study in r²SCAN traps a hole 0.85 eV from the valence-band top, at a charge of 0. Methods can differ by half an eV or more on such a carrier, even on one structure.", "No starting structure put a second hole into the first one's distortion, so a state with two may lie lower than any here, which would deepen its level or add one.", "In the study in r²SCAN, the last hole at a charge of +1 is bound hardly more deeply, if at all, than one that traps itself in the perfect crystal, which gains 0.40 eV with its self-interaction avoided. So it may belong or pass to the host, and that charge may not be stable. In such a compound of Pd, HSE06's gap may be too wide as well as too narrow, and the levels' depths err with it."]}, "run_times": {"this_property": ["Our DFT code, r²SCAN single point (9 atoms, 81 k-points): 6 s on 4 vCPUs (AMD EPYC).", "Our DFT code, HSE06 single point with band energies (9 atoms, 81 k-points, bands at 7 k-points): 1.8 min on 16 vCPUs (AMD EPYC).", "Our DFT code, r²SCAN single point with band energies (9 atoms, 6×6×6 k-mesh, bands at 4 k-points): 10 s on 4 vCPUs (AMD EPYC).", "Our DFT code, r²SCAN DFPT Γ-point phonons, permittivity and Born charges with their ground state (9 atoms, 5×5×5 k-mesh, further k-points of its own for the field's response): 99 s on 4 vCPUs (Intel Xeon Platinum 8259CL).", "pydefect, finite-size charge corrections, 18 runs: 2 to 3 s each on 4 vCPUs, summing to 39 s.", "Its runs, timed or not, include those on the perfect crystal, and the semilocal search for the defect's structures."]}}